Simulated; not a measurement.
{"formula": "C9H12N2O3", "space_group": "P-1", "property": "spin–orbit splittings at the band edges", "method": {"name": "r²SCAN with spin–orbit coupling", "program": "dft", "known_error": "In our tests on 11 semiconductors with no atom heavier than tellurium, r²SCAN's split-off energies were typically 5% under the measured ones (in Carrier and Wei, arXiv:cond-mat/0403409), while its gaps are usually too narrow, and its spin splittings have had only one test against measurement (Sakano et al., arXiv:1205.3005)."}, "notes": ["The bands, and so the gap, were made self-consistent with spin–orbit coupling, with no atom moved.", "The crystal has an inversion, which with time reversal keeps every level twofold, so no band's spins are split.", "Coordinates of k are in the reciprocal axes of the conventional cell.", "The remaining notes are on the crystal's structure and ground state.", "In a crystal of molecules, the gap in r²SCAN+rVV10 was typically 35 to 45% narrower than by G₀W₀ in our tests."], "values": {"r²SCAN_gap_without_the_coupling_eV": 3.74, "r²SCAN_gap_with_the_coupling_eV": 3.74, "valence_top_at": "near k = (0.42, 0.5, −0.17)", "conduction_bottom_at": "zone-boundary point k = (0.5, 0, 0)", "valence_spin_splitting_meV": 0, "valence_spin_splitting_coefficient_α_eV_Å": 0, "conduction_spin_splitting_meV": 0, "conduction_spin_splitting_coefficient_α_eV_Å": 0}, "structure": {"cell": {"a": 7.52, "b": 7.898, "c": 8.125, "alpha": 86.3, "beta": 72.68, "gamma": 72.21}, "sites": [["C", "2i", 0.0407, 0.1392, 0.217], ["C", "2i", 0.0464, 0.815, 0.2806], ["C", "2i", 0.1063, 0.9575, 0.1799], ["C", "2i", 0.1533, 0.2195, 0.0843], ["C", "2i", 0.2024, 0.2774, 0.5004], ["C", "2i", 0.2604, 0.3973, 0.6005], ["C", "2i", 0.2828, 0.0844, 0.9688], ["C", "2i", 0.3529, 0.76, 0.9269], ["C", "2i", 0.4619, 0.3222, 0.6206], ["H", "2i", 0.073, 0.797, 0.6693], ["H", "2i", 0.0888, 0.359, 0.4467], ["H", "2i", 0.1458, 0.3584, 0.0751], ["H", "2i", 0.1545, 0.4346, 0.7275], ["H", "2i", 0.2209, 0.0157, 0.5913], ["H", "2i", 0.2586, 0.5217, 0.5323], ["H", "2i", 0.256, 0.678, 0.9519], ["H", "2i", 0.3261, 0.2088, 0.3934], ["H", "2i", 0.3931, 0.0873, 0.8491], ["H", "2i", 0.3888, 0.7899, 0.7904], ["H", "2i", 0.3696, 0.6311, 0.2576], ["H", "2i", 0.4863, 0.6871, 0.9591], ["O", "2i", 0.1567, 0.6571, 0.2656], ["O", "2i", 0.4099, 0.8008, 0.468], ["O", "2i", 0.4878, 0.4081, 0.7413], ["N", "2i", 0.1327, 0.1429, 0.607], ["N", "2i", 0.2549, 0.9266, 0.0265]], "relaxed_in": "r²SCAN+rVV10", "starting_structure": "a measured one from the Crystallography Open Database"}, "ground_state": {"method": "r²SCAN+rVV10", "program": "dft", "energy_above_hull_meV_per_atom": 158, "magnetic_order": "none"}, "notes_on_the_results": {"notes": ["Without the coupling, neither edge is a threefold level that lies clear of the other bands, so no split-off energy is given.", "The remaining notes are on the crystal's structure and ground state.", "Its volume ends 9% smaller than in the measured structure from which it began. The calculation leaves out thermal and zero-point expansion."]}, "run_times": {"this_property": ["r²SCAN single point, 2 runs (52 atoms): 6 s (3×3×3 k-mesh) and 20 s (96 k-points) on 16 vCPUs.", "r²SCAN single point with band energies, 2 runs (52 atoms, 3×3×3 k-mesh): 15 s (bands at 68 k-points) and 18 s (bands at 120 k-points) on 16 vCPUs (AMD EPYC).", "r²SCAN+SOC single point with band energies (52 atoms, 3×3×3 k-mesh, with a search for the band edges over many further k-points): 17 s on 16 vCPUs (AMD EPYC).", "Together these used 20 vCPU-minutes."]}}